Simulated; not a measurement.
{"formula": "Sc2RuAl3", "space_group": "P6_3/mmc", "property": "dilute substitutional solute", "of": {"solute": "Mn"}, "method": {"name": "r²SCAN supercell, relaxed in a fixed cell and corrected for its strain", "program": "dft", "known_error": "In pure non-magnetic metals, plain r²SCAN missed 22 measured heats of solution by 0.13 eV on average and up to 0.5, 32 changes of volume by 0.6 Å³ and up to 3.8, with transition metals' the worst, and 18 bindings with a vacancy by 0.07 eV and up to 0.2, and all three heats at saturation were 0.3 to 0.7 eV too high; no compound was checked; no magnet was checked in this functional."}, "notes": ["One atom of Mn took the place of one of Ru or Al or Sc in a ferromagnetic supercell of 48 atoms that repeats every 10.0 Å, and the atoms were relaxed in the fixed cell. Each of three unlike sites was calculated."], "caution": "Some of these results are doubtful; see the notes after them.", "structure": {"cell": {"a": 5.281, "c": 8.528}, "sites": [["Sc", "4f", "1/3", "2/3", 0.0546], ["Ru", "2a", 0, 0, 0], ["Al", "6h", 0.8353, 0.6706, 0.25]], "relaxed_in": "r²SCAN", "starting_structure": "a calculated one from the Materials Project"}, "values": {"replaces": "Ru", "heat_of_solution_from_its_element_eV": -0.52, "chemical_potential_of_the_replaced_atom_for_that_heat_from_its_element_eV": -1.65, "heat_of_solution_at_saturation_eV": -0.04, "change_of_volume_Å3_per_solute_atom": 3.3, "solute_moment_μB": 3.5}, "ground_state": {"method": "r²SCAN", "program": "dft", "energy_above_hull_meV_per_atom": 0, "magnetic_order": "ferromagnetic", "kind_of_order_is_decided_in_this_method": false}, "notes_on_the_results": {"notes": ["Its heat of solution on Ru is −0.52 eV, counted from antiferromagnetic δ-Mn (space group Im-3m, lower in r²SCAN than its usual form), so dissolving it gives off heat. That is for the growth of the host that favours the solute most, with a chemical potential, counted from the element at 0 K, of −1.65 eV for Ru, in equilibrium with solid ScAl₂ from the Materials Project and solid ScAl from the Materials Project. The heat would be −0.09 eV on Al and 0.39 eV on Sc, in the growth that favours each. So those differences needn't be site preferences. The Mn prefers the site of Ru to that of Al by 0.64 eV where the host is grown poorest in Ru or Sc, and the site of Al to that of Ru by 0.22 eV where it is poorest in Al. At saturation the heat on Ru is −0.04 eV, with chemical potentials, counted from the elements at 0 K, of −0.05 eV for Mn and −1.22 eV for Ru, in equilibrium with solid Sc₂MnAl₃ from Alexandria. That heat depends on how stable solid Sc₂MnAl₃ really is, for which only a predicted structure was used. With little or no cost even then, it may dissolve far beyond the dilute limit, or form a compound that isn't listed.", "With the Mn on Ru, relaxing moves the nearest atoms: 6 Al by 0.03 Å outwards; 6 Sc by 0.04 Å outwards. The Mn stays on the site, and as nearest neighbours has 6 Al at 2.64 Å and 6 Sc at 3.13 Å. By the cell's stress and the host's bulk modulus, each atom of Mn would swell the crystal by 3.3 Å³, or 19% of a mean atom's volume. The Mn has a moment of 3.45 μB, along the host's. It changes the crystal's net moment by +3.72 μB.", "On Al the Mn would change the volume by −0.9 Å³, has a moment of 3.48 μB along the host's, and has 4 Al at 2.61 Å, 2 Ru at 2.63 Å and 6 Sc at 3.02 to 3.11 Å. On Sc it would change the volume by −5.3 Å³, has a moment of 4.19 μB along the host's, and has 9 Al at 3.02 to 3.10 Å, 3 Ru at 3.09 Å and 4 Sc at 3.12 to 3.27 Å.", "No site between the atoms was calculated. Each cell was relaxed again after the Mn had been pushed 0.3 Å off its place, so that no symmetry could hold it. That gained no more than 0.02 eV. A lower form may still have been missed. Zero-point motion and the entropy of vibrations are left out.", "The real host may have no moments, and any that they induce on the solute would then be false too.", "The remaining notes are on the crystal's structure and ground state.", "The magnetic order is undecided, since the lowest states are too close to rank with confidence. DFT often gives a metal weak moments that the real one lacks, so this one's may not be real."]}, "run_times": {"this_property": ["Choice of a supercell: 2 s on 16 vCPUs (AMD EPYC).", "r²SCAN single point, 12 runs (spin-polarised): from 37 s (12 atoms, 864 k-points) to 7.7 min (48 atoms, 6×6×6 k-mesh) on 16 vCPUs, summing to 27 min.", "r²SCAN relaxation in a fixed cell, 10 runs (48 atoms, 3×3×3 k-mesh, spin-polarised): from 42 s (4 steps) to 4.8 min (5 steps) on 16 vCPUs (AMD EPYC), summing to 19 min.", "Together these used 12 vCPU-hours.", "Its runs, timed or not, include those on the perfect crystal, but not any shared ones behind its elements' energies and its competing phases."]}}